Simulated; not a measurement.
{"formula": "V6FeCo", "space_group": "Pm-3", "property": "relaxed structure and formation energy", "method": {"name": "r²SCAN", "program": "dft", "known_error": "On magnetic metals in our tests, it missed measured formation enthalpies by 0.08 eV per atom and volumes by 2% on average. Its competing phases and elements may have used one too. Put on one zero, their energies agreed within 0.13 meV per atom in nine of ten, but about one magnetic run in fifty ended in another state."}, "notes": ["A learned potential took the relaxation's first steps, and DFT finished it. No distortion of lower symmetry was looked for, except any that an order of spins or orbitals brings, so the crystal may be unstable against one.", "The hull is built from a list of measured and predicted phases of these elements, in the same method. Most of those were relaxed by a learned potential and then loosely by DFT, which in a few left the potential's cell as it was.", "In our tests the cohesive energies of 22 transition metals missed by 0.4 eV per atom on average, and a compound carries its elements' errors in proportion.", "The states at the Fermi level are averaged over about 0.1 eV.", "The formation energy is relative to bcc V, ferromagnetic bcc Fe and ferromagnetic fcc Co (lower in r²SCAN than its usual form).", "Our list of phases has no other structure of this formula, so none was compared.", "r²SCAN puts the magnetic metals Cr, Fe and Co too low in energy beside many of their compounds, so one that has been made can seem unstable, most of all where that element is among its competing phases. In our tests, the formation energies of CoSb, Co₂P, Zr₂Co, HfCo₂, FeGe, FeSi and Cr₃Si lay about 0.1 to 0.2 eV per atom above measured ones, but those of Pt's alloys with Cr or Fe (CrPt₃, FePt, FePt₃ and Fe₃Pt) lay about as far below.", "r²SCAN can give a metal moments that are too large, or that the real one lacks, and can choose the wrong order."], "values": {"formation_energy_eV_per_atom": -0.119, "energy_above_hull_meV_per_atom": 4, "cohesive_energy_eV_per_atom": 4.8, "band_gap_eV": 0.0, "states_at_fermi_level_per_eV_per_atom": 0.66, "unenhanced_sommerfeld_coefficient_mJ_per_K2_per_mol_of_atoms": 1.56, "density_g_per_cm3": 7.05, "volume_Å3_per_atom": 12.37, "magnetic_order": "antiferromagnetic", "kind_of_order_is_decided_in_this_method": true, "net_moment_μB_per_formula_unit": 0.0, "dimensions_of_bonding": 3, "is_polar": false, "nearest_neighbours_Å": {"V–V": 2.31, "V–Co": 2.59, "V–Fe": 2.59}, "neighbours": {"V": "10 V (1 at 2.31, 1 at 2.32 and 8 at 2.83 Å), 2 Fe at 2.59 Å and 2 Co at 2.59 Å", "Fe": "12 V at 2.59 Å [icosahedron]", "Co": "12 V at 2.59 Å [icosahedron]"}, "lowest_mixture_of_other_formulas": [{"formula": "V3Co", "space_group": "Pm-3n", "share_of_atoms": 0.5, "formation_energy_eV_per_atom": -0.16, "structure_is_from": "the Materials Project"}, {"formula": "V3Fe", "space_group": "P4/mmm", "share_of_atoms": 0.5, "formation_energy_eV_per_atom": -0.085, "structure_is_by_analogy": true}], "energy_above_that_mixture_meV_per_atom": 4}, "structure": {"cell": {"a": 4.626}, "sites": [["V", "6f", 0.2496, 0, 0.5], ["Fe", "1a", 0, 0, 0], ["Co", "1b", 0.5, 0.5, 0.5]], "relaxed_in": "r²SCAN", "before_relaxation": {"source": "a calculated one from the Open Quantum Materials Database", "space_group": "Pm-3", "cell": {"a": 4.616}, "sites": [["V", "6f", 0.2489, 0, 0.5], ["Fe", "1a", 0, 0, 0], ["Co", "1b", 0.5, 0.5, 0.5]]}}, "notes_on_the_results": {"notes": ["The relaxed crystal is itself among the listed phases, one built by analogy with a form of V₆FeNi."]}, "run_times": {"relaxation_and_ground_state": ["The learned potential PET-OMat, first guess at the structure, which DFT may not use (8 atoms): 12 s on 4 vCPUs (AMD EPYC).", "r²SCAN single point, 12 runs (8 atoms): from 7 s (432 k-points, light settings) to 36 s (432 k-points, spin-polarised, light settings) on 4 vCPUs (AMD EPYC), summing to 3.9 min.", "r²SCAN single point, 7 runs (16 atoms, spin-polarised): from 15 s (6×6×6 k-mesh, light settings) to 32 s (216 k-points, light settings) on 16 vCPUs (AMD EPYC), summing to 2.2 min.", "r²SCAN relaxation, 7 runs (spin-polarised): from 10 s (8 atoms, 432 k-points, 5 steps) to 23 s (16 atoms, 6×6×6 k-mesh, 6 steps) on 16 vCPUs (AMD EPYC), summing to 1.7 min.", "r²SCAN single point, 2 runs (8 atoms, 432 k-points, spin-polarised, light settings): 34 s to 2.5 min each on 4 vCPUs (AMD EPYC).", "r²SCAN single point (8 atoms, 432 k-points, spin-polarised, light settings): 74 s on 16 vCPUs (AMD EPYC).", "r²SCAN single point, with its SCF unconverged (8 atoms, 432 k-points, spin-polarised, light settings): 3.7 min on 4 vCPUs (AMD EPYC).", "r²SCAN single point with band energies (16 atoms, 432 k-points, bands at 61 k-points, spin-polarised): 22 s on 16 vCPUs (AMD EPYC).", "Together these used 2.2 vCPU-hours."]}}